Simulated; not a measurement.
{"formula": "Ba2Sr(AsO4)2", "space_group": "R-3m", "property": "electronic permittivity and Born charges", "method": {"name": "HSE06 perturbation theory, with the ions held, on the structure from r²SCAN", "program": "dft", "known_error": "In our tests of HSE06 on 19 crystals without moments, the electronic permittivity was typically 2% from the measured one, and at worst 35% too low."}, "notes": ["The indices and the reflectance, at normal incidence, hold well below the gap and above the vibrations, and the polarisability is by Clausius and Mossotti's relation. A single permittivity is a mean over directions, and the single index and the reflectance follow from the mean electronic permittivity. The principal indices are listed lowest first, and the birefringence is their spread.", "Tensors have x along a and y in the plane of a and b, and a Born tensor is that of the atom at its site's listed position, with a row for each direction of the field. An element's sites are numbered in the structure's order.", "The remaining notes are on the crystal's structure and ground state.", "The gap in r²SCAN is typically 20 to 30% too narrow, by our tests."], "caution": "Some of these results are doubtful; see the notes after them.", "values": {"electronic_permittivity": 3.14, "refractive_index": 1.77, "principal_refractive_indices": [1.764, 1.764, 1.79], "birefringence": 0.027, "reflectance_below_the_gap": 0.078, "electronic_polarisability_Å3_per_formula_unit": 19.8, "electronic_permittivity_tensor": [[3.11, 0, 0], [0, 3.11, 0], [0, 0, 3.21]], "born_charges_e": [{"site": "Ba", "mean": 2.87, "tensor": [[2.69, 0, 0], [0, 2.69, 0], [0, 0, 3.24]]}, {"site": "Sr", "mean": 2.55, "tensor": [[2.58, 0, 0], [0, 2.58, 0], [0, 0, 2.51]]}, {"site": "As", "mean": 3.31, "tensor": [[3.28, 0, 0], [0, 3.28, 0], [0, 0, 3.37]]}, {"site": "O1", "mean": -1.83, "tensor": [[-1.34, 0, 0], [0, -1.34, 0], [0, 0, -2.82]]}, {"site": "O2", "mean": -1.88, "tensor": [[-2.12, 0.26, 0.28], [0.26, -1.82, -0.16], [0.32, -0.18, -1.68]]}]}, "structure": {"cell": {"a": 5.726, "c": 21.01}, "sites": [["Ba", "6c", 0, 0, 0.2045], ["Sr", "3a", 0, 0, 0], ["As", "6c", 0, 0, 0.4037], ["O", "6c", 0, 0, 0.324], ["O", "18h", 0.1615, 0.8385, 0.5695]], "relaxed_in": "r²SCAN", "starting_structure": "a calculated one, made by putting other elements into a structure from the Materials Project or the Crystallography Open Database and relaxing it with the learned potential PET-OMat"}, "ground_state": {"method": "r²SCAN", "program": "dft", "energy_above_hull_meV_per_atom": 9, "magnetic_order": "none"}, "notes_on_the_results": {"notes": ["The structure's stability wasn't tested in HSE06. In r²SCAN a vibration at Γ is imaginary, at 38i cm⁻¹."]}, "run_times": {"this_property": ["HSE06 single point (13 atoms, 16 k-points): 11 s on 16 vCPUs (AMD EPYC).", "HSE06 DFPT permittivity and Born charges with their ground state (13 atoms, 16 k-points, further k-points of its own for the field's response): 56 s on 16 vCPUs (Intel Xeon).", "Together these used 18 vCPU-minutes."]}}